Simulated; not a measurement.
{"formula": "Sc3Zn11", "space_group": "Immm", "property": "electric field gradients and quadrupole couplings", "method": {"name": "r²SCAN", "program": "dft", "known_error": "In our tests on 74 crystals, 83 quadrupole couplings of various elements lay typically 10% from the measured ones, and within 25% four times in five, though small ones can be far off."}, "notes": ["The gradients are for atoms at rest. Vzz is the tensor's principal value of largest size. A coupling is the size of eQVzz/h, for the isotope's tabulated quadrupole moment Q (Stone, IAEA, INDC(NDS)-0833, 2021). A site's number counts its element's sites in the structure's order."], "caution": "Some of these results are doubtful; see the notes after them.", "values": {"sites": {"Sc1": {"Vzz_1e21_V_per_m2": -3.3, "asymmetry": 0.28, "Vzz_axis": "along c", "isotope": "45Sc", "quadrupole_coupling_size_MHz": 17.6, "highest_NQR_line_MHz": 3.74}, "Sc2": {"Vzz_1e21_V_per_m2": 1.38, "asymmetry": 0.29, "Vzz_axis": "along b", "isotope": "45Sc", "quadrupole_coupling_size_MHz": 7.32, "highest_NQR_line_MHz": 1.56}, "Zn1": {"Vzz_1e21_V_per_m2": -0.17, "asymmetry": 0.7, "isotope": "67Zn", "quadrupole_coupling_size_MHz": 0.515, "highest_NQR_line_MHz": 0.143}, "Zn2": {"Vzz_1e21_V_per_m2": -2.94, "asymmetry": 0.41, "isotope": "67Zn", "quadrupole_coupling_size_MHz": 8.69, "highest_NQR_line_MHz": 2.53}, "Zn3": {"Vzz_1e21_V_per_m2": 3.16, "asymmetry": 0.1, "isotope": "67Zn", "quadrupole_coupling_size_MHz": 9.33, "highest_NQR_line_MHz": 2.79}, "Zn4": {"Vzz_1e21_V_per_m2": 3.3, "asymmetry": 0.35, "isotope": "67Zn", "quadrupole_coupling_size_MHz": 9.74, "highest_NQR_line_MHz": 2.85}}}, "structure": {"cell": {"a": 4.179, "b": 8.883, "c": 12.063}, "sites": [["Sc", "2a", 0, 0, 0], ["Sc", "4i", 0, 0, 0.29], ["Zn", "2d", 0.5, 0, 0.5], ["Zn", "4h", 0, 0.1763, 0.5], ["Zn", "8l", 0, 0.2802, 0.1379], ["Zn", "8l", 0, 0.3638, 0.3437]], "relaxed_in": "r²SCAN", "starting_structure": "a calculated one from the Open Quantum Materials Database"}, "ground_state": {"method": "r²SCAN", "program": "dft", "energy_above_hull_meV_per_atom": 11, "magnetic_order": "none"}, "notes_on_the_results": {"notes": ["At Zn1, Zn2, Zn3 and Zn4, a coarser mesh of k-points may change the gradient by up to a quarter, or by 0.04 × 10²¹ V/m² where it is small."]}, "run_times": {"this_property": ["r²SCAN single point with electric field gradients, 2 runs (14 atoms): 17 s (400 k-points) and 23 s (864 k-points) on 16 vCPUs (AMD EPYC)."]}}